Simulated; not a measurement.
{"formula": "FrCoAlF6", "space_group": "Imma", "property": "relaxed structure and formation energy", "method": {"name": "r²SCAN+U (U = 2.3 eV on Co)", "program": "dft", "known_error": "On oxides and halides with a U in our tests, it missed measured formation enthalpies by 0.03 eV per atom and volumes by 1% on average."}, "notes": ["DFT took every step of the relaxation. No distortion of lower symmetry was looked for, except any that an order of spins or orbitals brings, so the crystal may be unstable against one.", "The values with spin–orbit coupling rest on a further run, with no atom moved and the spins started along c. All the others leave it out.", "The hull is built from a list of measured and predicted phases of these elements, in the same method. Most of those were relaxed by a learned potential and then loosely by DFT, which in a few left the potential's cell as it was.", "The energies of the metals with a U, and of O₂, F₂ and Cl₂, each have a shift that is fitted to measured formation enthalpies.", "In our tests on fluorides of Cr and Co, the method favoured the metal's higher valence by about 0.2 eV per metal atom, which bears on the energy above the hull.", "A label such as F1 counts that element's sites, in the structure's order.", "Our list of phases has no other structure of this formula, so none was compared.", "Nearly all the compounds of Fr from which the hull is built are copies of like elements' compounds, so a missing competing phase is likelier than usual.", "Francium has no stable isotope, so this crystal is radioactive.", "In our tests on five chlorides and bromides, the gap in r²SCAN with a U was up to 1.5 eV too narrow. We have tested no fluoride, whose gap may be several eV too narrow.", "r²SCAN+U can choose the wrong magnetic order, or give one to a crystal that really has none."], "caution": "Some of these results are doubtful; see the notes after them.", "values": {"formation_energy_eV_per_atom": -3.249, "energy_above_hull_meV_per_atom": 0, "band_gap_eV": 3.99, "gap_is_direct": true, "least_direct_gap_eV": 3.99, "density_g_per_cm3": 5.29, "volume_Å3_per_atom": 14.75, "magnetic_order": "antiferromagnetic", "kind_of_order_is_decided_in_this_method": true, "net_moment_μB_per_formula_unit": 0.0, "formation_energy_with_spin_orbit_eV_per_atom": -3.249, "band_gap_with_spin_orbit_eV": 3.98, "dimensions_of_bonding": 3, "is_polar": false, "nearest_neighbours_Å": {"Al–F": 1.8, "Co–F": 2.01, "Fr–F": 3.08}, "neighbours": {"Fr": "12 F at 3.08 to 3.57 Å [6 more F at 3.79 to 3.83 Å]", "Co": "6 F (2 at 2.01 and 4 at 2.06 Å) [CoF₆ octahedron]", "Al": "6 F (4 at 1.80 and 2 at 1.83 Å) [AlF₆ octahedron]", "F1": "2 Al at 1.83 Å (152° apart) and 1 Fr at 3.29 Å", "F2": "2 Co at 2.01 Å (133° apart) and 3 Fr (1 at 3.08 and 2 at 3.57 Å)", "F3": "1 Al at 1.80 Å, 1 Co at 2.06 Å (Al–F–Co 138°) and 2 Fr at 3.17 and 3.48 Å"}, "shortest_distances_of_other_pairs_Å": {"Al–Al": 3.55, "Co–Al": 3.6, "Co–Co": 3.68}, "lowest_mixture_of_other_formulas": [{"formula": "FrAlF4", "space_group": "Pnma", "share_of_atoms": 0.667, "formation_energy_eV_per_atom": -3.636, "structure_is_by_analogy": true}, {"formula": "CoF2", "space_group": "P4_2/mnm", "share_of_atoms": 0.333, "formation_energy_eV_per_atom": -2.363, "structure_is_from": "the Materials Project"}], "energy_above_that_mixture_meV_per_atom": -38}, "structure": {"cell": {"a": 7.102, "b": 7.363, "c": 10.155}, "sites": [["Fr", "4e", 0, 0.25, 0.6182], ["Co", "4a", 0, 0, 0], ["Al", "4c", 0.25, 0.25, 0.25], ["F", "4e", 0, 0.25, 0.294], ["F", "4e", 0, 0.25, 0.9213], ["F", "16j", 0.2108, 0.0769, 0.1284]], "relaxed_in": "r²SCAN+U (U = 2.3 eV on Co)", "before_relaxation": {"source": "a guess, made by putting other elements into another crystal's structure, with its cell estimated from like compounds, by learned potentials and a fit to DFT's volumes", "space_group": "Imma", "cell": {"a": 7.112, "b": 7.285, "c": 10.241}, "sites": [["Fr", "4e", 0, 0.25, 0.6188], ["Co", "4a", 0, 0, 0], ["Al", "4c", 0.25, 0.25, 0.25], ["F", "4e", 0, 0.25, 0.2928], ["F", "4e", 0, 0.25, 0.9191], ["F", "16j", 0.2127, 0.0738, 0.1282]]}}, "notes_on_the_results": {"notes": ["Through its 6 F, Co shares corners with 2 Co (Co–F–Co 133°) and 4 Al. Through its 6 F, Al shares corners with 4 Co and 2 Al (Al–F–Al 152°). That count leaves out Fr.", "The formation energy is relative to bcc Fr (a calculated form, as the solid has never been made), Co's fitted energy, fcc Al and F₂'s fitted energy.", "The relaxed crystal is itself among the listed phases, one built by analogy with a form of CsCoAlF₆.", "Occupations of the d shells' natural orbitals, out of 1 for each spin, with U = 2.3 eV on Co: Co, majority 1.00 × 5 and minority 1.00 × 2, 0.09, 0.07, 0.03.", "The electrons with a U may settle in several states, and this is the lowest that a search found in this cell.", "The band gap is direct, at the zone-boundary point k = (0, 0, 1). The valence bands are as high at Γ, to within 0.01 eV. The conduction bands are as low at the zone-boundary point k = (0, 0.5, 0.5), to within 0.01 eV. Here k is in the reciprocal axes of the conventional cell."]}, "run_times": {"relaxation_and_ground_state": ["r²SCAN+U single point, 11 runs (18 atoms): from 25 s (3×3×3 k-mesh, spin-polarised, light settings) to 8.8 min (48 k-points, spin-polarised) on 4 vCPUs (Intel Xeon), summing to 17 min.", "r²SCAN+U single point, 9 runs (spin-polarised): from 17 s (36 atoms, 24 k-points, light settings) to 72 s (72 atoms, 12 k-points, light settings) on 16 vCPUs, summing to 6.0 min.", "r²SCAN+U search for the lowest filling of the orbitals, 3 runs (18 atoms, 2×2×2 k-mesh, spin-polarised, light settings): 33 s to 12 min each on 4 vCPUs (Intel Xeon), summing to 22 min.", "r²SCAN+U relaxation, 2 runs (18 atoms, 48 k-points, spin-polarised): 1.9 min (7 steps) and 2.9 min (9 steps) on 16 vCPUs (Intel Xeon).", "r²SCAN+U single point with band energies, 2 runs (18 atoms, 144 k-points, spin-polarised): 65 s (bands at 77 k-points) and 66 s (bands at 32 k-points) on 16 vCPUs (Intel Xeon).", "r²SCAN+U single point with band energies (18 atoms, 3×3×3 k-mesh, bands at 11 k-points, spin-polarised): 74 s on 4 vCPUs (Intel Xeon).", "r²SCAN+U+SOC single point with band energies (18 atoms, 3×3×3 k-mesh, bands at 11 k-points): 90 s on 16 vCPUs (Intel Xeon).", "Together these used 6.5 vCPU-hours."]}}